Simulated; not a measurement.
{"formula": "C6H6ClNO2S", "space_group": "Cc", "property": "orbital make-up of the electronic states", "method": {"name": "r²SCAN+rVV10, with Löwdin's projections of the states", "program": "our DFT code", "known_error": "In our tests on 61 crystals, our DFT code and VASP agreed within 0.05 eV on a centre and 1 point on a share nine times in ten, but another choice of orbitals often changes a share by 10 to 60% of itself, and typically moves a centre by 0.1 eV, or by 0.3 for an early metal's d and 0.7 for a metal's p."}, "notes": ["Our DFT code projects the states on free atoms' orbitals, made orthogonal by Löwdin's method, and our own script averages over energy, so counts and shares are approximate.", "A shell's centre is the mean energy of the middle 80% of its filled states, over all its element's atoms, and its marks are the means around their 10% and 90% points. Its count includes its share of the bonds, so a formally empty shell has one too.", "Energies are from the valence-band top, and states are counted down to −12 eV. A shell may have gaps between its marks, so its centre is a mean and needn't be a level. Weight in a distant band can pull a mark far out, and the centre too.", "The shares of the highest filled and the lowest empty state are means over any states that are degenerate with them. Those within 0.3 eV can differ, since a flatter band nearby can outweigh that state.", "The rest of the states lies in shells that aren't named, such as most elements' outer s, or in no orbital, as between the atoms.", "The remaining notes are on the crystal's structure and ground state.", "In a crystal of molecules, the gap in r²SCAN+rVV10 was typically 35 to 45% narrower than by G₀W₀ in our tests."], "caution": "Some of these results are doubtful; see the notes after them.", "values": {"filled_shells": {"C 2p": {"electrons_per_atom": 2.8, "centre_eV": -4.16, "lower_mark_eV": -9.0, "upper_mark_eV": -0.3}, "H 1s": {"electrons_per_atom": 0.6, "centre_eV": -5.77, "lower_mark_eV": -9.7, "upper_mark_eV": -2.7}, "O 2p": {"electrons_per_atom": 4.8, "centre_eV": -3.13, "lower_mark_eV": -6.9, "upper_mark_eV": -1.5}, "N 2p": {"electrons_per_atom": 4.3, "centre_eV": -4.68, "lower_mark_eV": -8.9, "upper_mark_eV": -1.0}, "S 3p": {"electrons_per_atom": 1.6, "centre_eV": -7.18, "lower_mark_eV": -10.2, "upper_mark_eV": -4.1}, "Cl 3p": {"electrons_per_atom": 5.0, "centre_eV": -2.7, "lower_mark_eV": -5.9, "upper_mark_eV": -0.7}}, "shares_within_0.3_eV_of_the_valence_band_top_percent": {"C 2p": 76, "Cl 3p": 19, "N 2p": 2, "O 2p": 2, "the rest": 1}, "shares_within_0.3_eV_of_the_conduction_band_bottom_percent": {"C 2p": 80, "S 3p": 4, "O 2p": 3, "N 2p": 3, "Cl 3p": 2, "the rest": 7}, "shares_of_the_highest_filled_state_percent": {"C 2p": 70, "Cl 3p": 25, "N 2p": 3, "O 2p": 1, "the rest": 1}, "shares_of_the_lowest_empty_state_percent": {"C 2p": 79, "S 3p": 5, "O 2p": 4, "N 2p": 3, "Cl 3p": 2, "the rest": 8}}, "structure": {"cell": {"a": 7.021, "b": 14.392, "c": 7.429, "beta": 92.93}, "sites": [["C", "4a", 0, 0.0423, 0], ["C", "4a", -0.0002, 0.0539, 0.4891], ["C", "4a", 0.1602, 0.0927, 0.9555], ["C", "4a", 0.1605, 0.1001, 0.4338], ["C", "4a", 0.3217, 0.0456, 0.9015], ["C", "4a", 0.322, 0.0506, 0.3905], ["H", "4a", 0.0589, 0.2596, 0.7018], ["H", "4a", 0.1628, 0.1751, 0.4228], ["H", "4a", 0.3032, 0.2556, 0.73], ["H", "4a", 0.3768, 0.4208, 0.5441], ["H", "4a", 0.3749, 0.4073, 0.024], ["H", "4a", 0.4479, 0.0864, 0.3484], ["O", "4a", 0.3077, 0.2436, 0.0988], ["O", "4a", 0.4592, 0.2637, 0.5275], ["N", "4a", 0.1762, 0.2652, 0.788], ["S", "4a", 0.1503, 0.2152, 0.9789], ["Cl", "4a", 0.0253, 0.3948, 0.3463]], "relaxed_in": "r²SCAN+rVV10", "starting_structure": "a measured one from the Crystallography Open Database"}, "ground_state": {"method": "r²SCAN+rVV10", "program": "our DFT code", "energy_above_hull_meV_per_atom": 291, "magnetic_order": "none"}, "notes_on_the_results": {"notes": ["What a shell has below the lowest energy that is counted, as in the 2s bands of N, O and F, is left out, so its count can be short. That limit may run through a band here, so the marks and centres of S 3p may depend on it.", "The remaining notes are on the crystal's structure and ground state.", "Its volume ends 6% smaller than in the measured structure from which it began. The calculation leaves out thermal and zero-point expansion."]}, "run_times": {"this_property": ["Our DFT code, r²SCAN+rVV10 single point with density of states (34 atoms, 4×4×4 k-mesh, 648-point k-mesh for the density of states): 65 s on 16 vCPUs (AMD EPYC)."]}}